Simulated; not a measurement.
{"formula": "Ba2ThMg2Bi4", "space_group": "C2/m", "property": "spin–orbit splittings at the band edges", "method": {"name": "r²SCAN with spin–orbit coupling", "program": "dft", "known_error": "In our tests on 11 semiconductors with no atom heavier than tellurium, r²SCAN's split-off energies were typically 5% under the measured ones (in Carrier and Wei, arXiv:cond-mat/0403409), while its gaps are usually too narrow, and its spin splittings have had only one test against measurement (Sakano et al., arXiv:1205.3005)."}, "notes": ["The bands, and so the gap, were made self-consistent with spin–orbit coupling, with no atom moved.", "The crystal has an inversion, which with time reversal keeps every level twofold, so no band's spins are split.", "Coordinates of k are in the reciprocal axes of the conventional cell.", "The remaining notes are on the crystal's structure and ground state.", "The ground state's two gaps alone don't show whether spin–orbit coupling has inverted the bands.", "Without spin–orbit coupling, the gap in r²SCAN+rVV10 of a compound of Pb, Bi or Po can be far wider than the real one, as it is in PbTe and Bi₂Te₃.", "With spin–orbit coupling a gap in r²SCAN+rVV10 is usually too narrow, unless the bands are inverted, so it needn't be nearer the real one than the gap without."], "caution": "Some of these results are doubtful; see the notes after them.", "structure": {"cell": {"a": 17.03, "b": 4.68, "c": 8.415, "beta": 109.92}, "sites": [["Ba", "4i", 0.1303, 0, 0.5684], ["Th", "2a", 0, 0, 0], ["Mg", "4i", 0.3225, 0, 0.0098], ["Bi", "4i", 0.2054, 0, 0.2091], ["Bi", "4i", 0.4886, 0, 0.2577]], "relaxed_in": "r²SCAN+rVV10", "starting_structure": "a calculated one from the Alexandria database"}, "values": {"r²SCAN_gap_without_the_coupling_eV": 0.24, "r²SCAN_gap_with_the_coupling_eV": 0.08, "valence_top_at": "near k = (0.02, 0.15, 0)", "conduction_bottom_at": "zone-boundary point k = (1, 0, 0)", "valence_spin_splitting_meV": 0, "valence_spin_splitting_coefficient_α_eV_Å": 0, "conduction_spin_splitting_meV": 0, "conduction_spin_splitting_coefficient_α_eV_Å": 0}, "ground_state": {"method": "r²SCAN+rVV10", "program": "dft", "energy_above_hull_meV_per_atom": 13, "magnetic_order": "none"}, "notes_on_the_results": {"notes": ["In so narrow a gap the coupling may have inverted the bands, which this calculation doesn't check.", "Without the coupling, neither edge is a threefold level that lies clear of the other bands, so no split-off energy is given."]}, "run_times": {"this_property": ["r²SCAN single point, 2 runs (9 atoms): 6 s (36 k-points) and 13 s (135 k-points) on 4 vCPUs.", "r²SCAN single point with band energies (9 atoms, 80 k-points, bands at 143 k-points): 16 s on 16 vCPUs (Intel Xeon).", "r²SCAN single point with band energies (9 atoms, 80 k-points, bands at 28 k-points): 11 s on 4 vCPUs (AMD EPYC).", "r²SCAN+SOC single point with band energies (9 atoms, 60 k-points, with a search for the band edges over many further k-points): 25 s on 16 vCPUs (Intel Xeon).", "Together these used 13 vCPU-minutes."]}}